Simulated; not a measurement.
{"formula": "Zr4Re2N", "space_group": "Fd-3m", "property": "plasma frequency and Fermi velocity", "method": {"name": "r²SCAN", "program": "The DFT code and BoltzTraP2 26.3.1", "known_error": "In our tests on 28 metals, its plasma frequencies missed the measured ones by 13% in the median and were mostly too high, most of all in the magnets Fe and FeSn, at 1.7 and 2.6 times the measured."}, "notes": ["BoltzTraP2 interpolated the bands from 286 irreducible k-points. The sums over the Fermi surface are at 300 K, without spin–orbit coupling. The plasma frequency is Drude's, unscreened. All electrons are taken to have one mean free path λ, which isn't calculated. Correlations that make electrons heavier are left out."], "structure": {"origin_choice": 2, "cell": {"a": 12.42}, "sites": [["Zr", "16c", 0, 0, 0], ["Zr", "48f", 0.4396, 0.125, 0.125], ["Re", "32e", 0.2078, 0.2078, 0.2078], ["N", "16d", 0.5, 0.5, 0.5]], "relaxed_in": "r²SCAN", "starting_structure": "a calculated one from the Materials Project"}, "values": {"plasma_frequency_eV": 2.25, "rms_fermi_velocity_1e5_m_per_s": 2.27, "resistivity_times_mean_free_path_1e-16_ohm_m2": 24.1}, "ground_state": {"method": "r²SCAN", "program": "dft", "energy_above_hull_meV_per_atom": 68, "magnetic_order": "none"}, "notes_on_the_results": {"notes": ["On their own k-mesh, these sums have 0.65 states per eV and atom at the Fermi level."]}, "run_times": {"this_property": ["r²SCAN single point with band energies, 4 runs (28 atoms, 5×5×5 k-mesh): from 23 s (bands at 16 k-points) to 2.8 min (bands at 56 k-points) on 4 vCPUs, summing to 6.2 min.", "r²SCAN single point with band energies, 3 runs (28 atoms, 5×5×5 k-mesh): from 5 s (bands at 286 k-points) to 6 s (bands at 320 k-points) on one H100 GPU, summing to 16 s.", "r²SCAN single point with band energies, 2 runs (28 atoms, 5×5×5 k-mesh, bands at 320 k-points): 88 s to 1.7 min each on 16 vCPUs (Intel Xeon).", "BoltzTraP2, band interpolation and Boltzmann transport, 5 runs (28 atoms, 10 bands): from 4 s (16 irreducible k-points) to 9 s (286 irreducible k-points) on 4 vCPUs (AMD EPYC), summing to 27 s.", "Together these used 77 vCPU-minutes and 16 s of an H100."]}}